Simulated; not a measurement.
{"formula": "C18H10Br2N2O4", "space_group": "P2_1/c", "property": "Bader charges", "method": {"name": "r²SCAN+rVV10, with Bader's analysis of the density", "program": "our DFT code", "known_error": "In our tests on over 100 crystals, our DFT code's and VASP's mean charges of an element differed by 0.01 e in the median, and by about 0.3 e at most, in perchlorates, where our DFT code's match a calculation with all the electrons."}, "notes": ["Sites are numbered by element in the order of the structure's list, and are given only where an element's atoms differ by 0.05 e or more.", "A Bader charge is not an oxidation state: in a salt it's usually smaller, and in an alloy it also counts how the atoms share the space.", "Our own script averages the atoms' charges, and gives any maximum of the density on a bond between two like atoms of a non-metal or metalloid to those atoms."], "caution": "The crystal's structure or ground state is in some doubt; see the notes after the results.", "structure": {"cell": {"a": 12.166, "b": 3.802, "c": 17.828, "beta": 113.06}, "sites": [["C", "4e", 0.0106, 0.1537, 0.0761], ["C", "4e", 0.0938, 0.009, 0.9707], ["C", "4e", 0.1091, 0.1802, 0.051], ["C", "4e", 0.2996, 0.524, 0.855], ["C", "4e", 0.3096, 0.6781, 0.7888], ["C", "4e", 0.3999, 0.5098, 0.9302], ["C", "4e", 0.4187, 0.6694, 0.2943], ["C", "4e", 0.4821, 0.1787, 0.1346], ["C", "4e", 0.4881, 0.1574, 0.5648], ["H", "4e", 0.2164, 0.0913, 0.3515], ["H", "4e", 0.2335, 0.6869, 0.7311], ["H", "4e", 0.2561, 0.1685, 0.9825], ["H", "4e", 0.3974, 0.0677, 0.1296], ["H", "4e", 0.4223, 0.5443, 0.2407], ["O", "4e", 0.1829, 0.024, 0.9479], ["O", "4e", 0.2034, 0.1671, 0.5889], ["N", "4e", 0.3906, 0.1433, 0.4953], ["Br", "4e", 0.029, 0.1532, 0.6775]], "relaxed_in": "r²SCAN+rVV10", "starting_structure": "a measured one from the Crystallography Open Database"}, "values": {"mean_charges_e": {"C": 0.3, "H": 0.2, "O": -1.18, "N": -1.29, "Br": -0.02}, "charges_of_unlike_sites_e": {"C1": -0.07, "C2": 0.71, "C3": 1.04, "C4": -0.01, "C5": -0.02, "C6": 0.54, "C7": -0.03, "C8": -0.03, "C9": 0.54, "H1": 0.1, "H2": 0.09, "H3": 0.65, "H4": 0.09, "H5": 0.08, "O1": -1.21, "O2": -1.16}, "mean_basin_volumes_Å3": {"C": 9.3, "H": 5.2, "O": 17.2, "N": 14.3, "Br": 30.7}}, "ground_state": {"method": "r²SCAN+rVV10", "program": "our DFT code", "energy_above_hull_meV_per_atom": 320, "magnetic_order": "none"}, "notes_on_the_results": {"notes": ["The remaining notes are on the crystal's structure and ground state.", "The crystal's relaxation began in space group P2_1 with 72 atoms in the primitive cell, and ended within 0.03 Å of the higher symmetry of space group P2_1/c.", "In our tests on crystals of molecules, so narrow a gap in r²SCAN+rVV10 was typically 25 to 40% narrower than HSE06's, which may itself be too narrow."]}, "run_times": {"this_property": ["Our DFT code, r²SCAN+rVV10 single point with Bader charges (72 atoms, 60 k-points): 3.6 min on 16 vCPUs (Intel Xeon)."]}}